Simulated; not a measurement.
{"formula": "CuInGa4Se8", "space_group": "P-42m", "property": "refractive index and optical absorption", "method": {"name": "r²SCAN+rVV10 by independent particles, moved to HSE06's gap, without excitons, local fields, phonons or spin–orbit coupling", "program": "dft", "known_error": "In our tests on 54 crystals with direct gaps over 1.2 eV, it missed the refractive index measured below the gap by 3% on average, while Abbe numbers were about a quarter too high, and absorption near the edge was often only half the measured."}, "notes": ["The onsets share the error of HSE06's gap. In our tests on 80 compounds of Cu or Ag, HSE06 missed the measured gap by 0.35 eV on average, and was usually too narrow.", "The remaining notes are on the crystal's structure and ground state.", "r²SCAN+rVV10 puts Cu's and Ag's filled d levels too high, so such a compound's gap is typically 0.6 to 1.1 eV too narrow, and can close."], "caution": "Some of these results are doubtful; see the notes after them.", "values": {"refractive_index_at_long_wavelengths": 2.73, "electronic_permittivity": 7.46, "refractive_index_at_589_nm": 3.01, "refractive_index_at_589_nm_by_polarisation": {"across c": 2.96, "along c": 3.12}, "birefringence_at_long_wavelengths": 0.062, "birefringence_at_589_nm": 0.163, "abbe_number": null, "onset_of_direct_absorption_at_1_per_μm_eV": 1.54, "onset_above_band_gap_eV": 0.14, "onset_of_direct_absorption_at_10_per_μm_eV": 2.62, "direct_absorption_at_589_nm_per_μm": 4.5, "efficiency_of_an_ideal_solar_cell_0.5_μm_thick_by_direct_absorption_percent": 27.1}, "structure": {"cell": {"a": 5.459, "c": 11.344}, "sites": [["Cu", "1a", 0, 0, 0], ["In", "1b", 0.5, 0.5, 0.5], ["Ga", "4m", 0, 0.5, 0.2376], ["Se", "4n", 0.2212, 0.2212, 0.3729], ["Se", "4n", 0.2634, 0.2634, 0.8862]], "relaxed_in": "r²SCAN+rVV10", "starting_structure": "a calculated one, made by putting other elements into a structure from the Materials Project or the Crystallography Open Database and relaxing it with the learned potential PET-OMat"}, "ground_state": {"method": "r²SCAN+rVV10", "program": "dft", "energy_above_hull_meV_per_atom": 8, "magnetic_order": "none"}, "notes_on_the_results": {"notes": ["Every transition is moved up by 0.65 eV, which makes the least direct gap 1.46 eV, as in HSE06. The band gap in HSE06 is 1.40 eV, and without phonons nothing is absorbed between the two.", "The transition across r²SCAN+rVV10's least direct gap, at Γ, is allowed: its Kane energy 2|p|²/m is 2.16 eV, as a mean over polarisations (3.2 across c and 0.00 along c). That is summed over the 2 transitions within about 0.03 eV of the lowest.", "Some polarisation reaches 1 per μm at 1.50 eV, and at 1.74 eV all of them do, a spread of 0.24 eV. By axis, it is first reached at 1.50 eV across c and 1.74 eV along c.", "Up to 8 eV, the mean ε₂, smoothed by 0.1 eV, has a peak of 11 at 5.7 eV.", "Light of 589 nm lies above the direct gap, so the index there is the real part of a complex one, which we haven't tested and which can change fast with the wavelength. The mean index rises by 0.1209 from 656 to 486 nm, for an Abbe number of 16.6, which doesn't count, since the crystal absorbs at or near those wavelengths.", "Sunlight (AM1.5G) offers 33.0 mA/cm² above the band gap of 1.40 eV, of which a film 500 nm thick on a mirror, with no reflection at its front, absorbs 26.9 by direct transitions. With only the radiative loss of a perfect absorber with that gap, a film's efficiency would be 27.1%."]}, "run_times": {"this_property": ["HSE06 single point with band energies (14 atoms, 75 k-points, bands at 4 k-points): 46 s on 16 vCPUs (AMD EPYC).", "r²SCAN+rVV10 single point with independent-particle optics (14 atoms, 100 k-points, 50-point k-mesh for the optics, 169 bands, k·p interpolation between the k-points): 77 s on 4 vCPUs (AMD EPYC).", "r²SCAN+rVV10 single point with independent-particle optics (14 atoms, 100 k-points, 1 k-point for the optics, 21 empty bands): 57 s on 4 vCPUs (AMD EPYC).", "Together these used 21 vCPU-minutes."]}}